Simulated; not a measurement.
{"formula": "TmYCr2O8", "space_group": "F222", "property": "effective masses", "method": {"name": "r²SCAN+U without spin–orbit coupling or phonons, as the bare bands' conductivity masses, averaged over each edge's carriers at 300 K", "program": "Our DFT code and BoltzTraP2 26.3.1"}, "notes": ["A carrier's mass is the harmonic mean over directions.", "The distance to the next band is the least at one k-point, among the states within 0.1 eV of the edge.", "A density-of-states mass is that of one band with both spins which would hold as many carriers.", "Real 4f levels, which are left out, can lie within the gap, and then take the place of a band edge.", "The moments are held in their order, which a real crystal may have lost at 300 K. Another order, even of nearly the same energy, can halve or double a heavy mass.", "These masses can depend strongly on the U, and with the same U two codes differed by a quarter in one of our tests. Real carriers in such a crystal may hop as small polarons, which are left out.", "Coordinates of k are in the reciprocal axes of the conventional cell.", "The remaining notes are on the crystal's structure and ground state.", "Tm is calculated as trivalent, with its 4f electrons held in the core, so their moment and levels are left out. Its PAW file is pslibrary's, regenerated with an added f projector that was set by agreement with VASP.", "Tm's empty 4f level may really lie below the conduction band, and narrow the gap.", "r²SCAN+U can choose the wrong magnetic order, or give one to a crystal that really has none.", "With a U, an order of the d orbitals can distort a crystal far more than it really does."], "caution": "Some of these results are doubtful; see the notes after them.", "values": {"electron_mass_mₑ": 4.1, "electron_masses_by_direction_mₑ": {"along a": 2.3, "along b": 6.8, "along c": 6.8}, "electron_density_of_states_mass_mₑ": 5.8, "effective_density_of_conduction_states_at_300_K_per_cm3": 3.5e+20, "conduction_bottom_at": "near k = (0, 0.44, 0)", "distance_to_the_next_conduction_band_of_its_spin_eV": 0.26, "distance_to_the_conduction_bottom_of_the_other_spin_eV": 0.66, "hole_mass_mₑ": 5.0, "hole_masses_by_direction_mₑ": {"along a": 2.7, "along b": 8.6, "along c": 9.7}, "hole_density_of_states_mass_mₑ": 6.2, "effective_density_of_valence_states_at_300_K_per_cm3": 3.9e+20, "valence_top_at": "near k = (0.44, 1, 0)", "distance_to_the_next_valence_band_of_its_spin_eV": 0.01, "distance_to_the_valence_top_of_the_other_spin_eV": 2.08}, "structure": {"cell": {"a": 6.208, "b": 9.967, "c": 10.011}, "sites": [["Tm", "4a", 0, 0, 0], ["Y", "4c", 0.25, 0.25, 0.25], ["Cr", "4b", 0, 0, 0.5], ["Cr", "4d", 0.25, 0.25, 0.75], ["O", "16k", 0.0769, 0.1593, 0.8448], ["O", "16k", 0.1768, 0.0939, 0.4117]], "relaxed_in": "r²SCAN+U (U = 1 eV on Cr)", "starting_structure": "a calculated one from the Alexandria database"}, "ground_state": {"method": "r²SCAN+U", "program": "our DFT code", "energy_above_hull_meV_per_atom": 3, "magnetic_order_without_4f_moments": "ferromagnetic"}, "notes_on_the_results": {"notes": ["HSE06 puts the conduction bottom at Γ, so the electrons' masses may differ from these.", "The gap of these bands, 0.37 eV, is well under HSE06's, 1.94, but HSE06 can overstate the gaps of such compounds, so either may be the nearer.", "The real crystal may be a metal, without these band edges.", "The remaining notes are on the crystal's structure and ground state.", "The crystal's structure is within 0.1 Å of space group I-4m2.", "The crystal's relaxation began in space group I-4m2 with 12 atoms in the primitive cell, and didn't keep that symmetry.", "In our tests on oxides of tetravalent or pentavalent Cr, so narrow a gap in r²SCAN with a U was typically a quarter of HSE06's. So it may be several times too narrow, though the only one that we could set against measurement was too wide."], "on_the_method": {"known_error": "We have no test on magnets or on bands as narrow as its electrons' and holes', whose masses depend strongly on the functional and the U, and whose real carriers often hop as small polarons."}}, "run_times": {"this_property": ["Our DFT code, r²SCAN+U single point with band energies, 5 runs (12 atoms, 256 k-points, spin-polarised): from 16 s (bands at 64 k-points) to 84 s (bands at 290 k-points) on 16 vCPUs (Intel Xeon), summing to 3.9 min.", "Our DFT code, r²SCAN+U single point with band energies (12 atoms, 256 k-points, bands at 1 k-point, spin-polarised): 35 s on 4 vCPUs (Intel Xeon).", "BoltzTraP2, band interpolation and Boltzmann transport (12 atoms, 4 bands, 499 irreducible k-points): 6 s on 4 vCPUs (Intel Xeon).", "Together these used 66 vCPU-minutes."]}}